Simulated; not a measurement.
{"formula": "CaCu", "space_group": "P6_3/mmc", "property": "plasma frequency and Fermi velocity", "method": {"name": "r²SCAN+rVV10", "program": "The DFT code and BoltzTraP2 26.3.1", "known_error": "In our tests on 28 metals, its plasma frequencies missed the measured ones by 13% in the median and were mostly too high, most of all in the magnets Fe and FeSn, at 1.7 and 2.6 times the measured."}, "notes": ["BoltzTraP2 interpolated the bands from 3630 irreducible k-points. The sums over the Fermi surface are at 300 K, without spin–orbit coupling. The plasma frequency is Drude's, unscreened. All electrons are taken to have one mean free path λ, which isn't calculated. Correlations that make electrons heavier are left out."], "caution": "The crystal's structure or ground state is in some doubt; see the notes after the results.", "values": {"plasma_frequency_eV": 4.66, "rms_fermi_velocity_1e5_m_per_s": 6.49, "resistivity_times_mean_free_path_1e-16_ohm_m2": 15.5, "lowest_plasma_frequency_eV": 4.35, "highest_plasma_frequency_eV": 4.81, "resistivity_times_mean_free_path_along_best_axis_1e-16_ohm_m2": 14.7, "resistivity_times_mean_free_path_along_worst_axis_1e-16_ohm_m2": 17.6}, "structure": {"cell": {"a": 4.133, "c": 14.166}, "sites": [["Ca", "4f", "1/3", "2/3", 0.6192], ["Cu", "2b", 0, 0, 0.25], ["Cu", "2c", "1/3", "2/3", 0.25]], "relaxed_in": "r²SCAN+rVV10", "starting_structure": "a calculated one from the Alexandria database"}, "ground_state": {"method": "r²SCAN+rVV10", "program": "dft", "energy_above_hull_meV_per_atom": 13, "magnetic_order": "none"}, "notes_on_the_results": {"notes": ["The plasma frequency is 4.81 eV in the ab plane and 4.35 along c, with a root mean square of 4.66. On their own k-mesh, these sums have 0.52 states per eV and atom at the Fermi level.", "The resistivity times λ is 14.7 × 10⁻¹⁶ Ω m² in the ab plane and 17.6 along c, with a harmonic mean of 15.5.", "The remaining notes are on the crystal's structure and ground state.", "The crystal lies 13 meV per atom above another structure of this formula, one from the Materials Project in space group Pnma."]}, "run_times": {"this_property": ["r²SCAN+rVV10 single point with band energies (8 atoms, 300 k-points, bands at 48 k-points): 12 s on 4 vCPUs (Intel Xeon).", "r²SCAN+rVV10 single point with band energies, 12 runs (8 atoms, 300 k-points): from 9 s (bands at 208 k-points) to 33 s (bands at 1,210 k-points) on 16 vCPUs, summing to 3.2 min.", "BoltzTraP2, band interpolation and Boltzmann transport, 5 runs (8 atoms, 6 bands): from 6 s (48 irreducible k-points) to 16 s (1,288 irreducible k-points) on 4 vCPUs (AMD EPYC), summing to 43 s.", "BoltzTraP2, band interpolation and Boltzmann transport (8 atoms, 6 bands, 3,630 irreducible k-points): 83 s on 32 vCPUs (Intel Xeon).", "Together these used 1.7 vCPU-hours."]}}